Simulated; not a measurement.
{"formula": "Sc3Ru3Ge2Si", "space_group": "P-62m", "property": "plasma frequency and Fermi velocity", "method": {"name": "r²SCAN", "program": "The DFT code and BoltzTraP2 26.3.1", "known_error": "In our tests on 28 metals, its plasma frequencies missed the measured ones by 13% in the median and were mostly too high, most of all in the magnets Fe and FeSn, at 1.7 and 2.6 times the measured."}, "notes": ["BoltzTraP2 interpolated the bands from 294 irreducible k-points. The sums over the Fermi surface are at 300 K, without spin–orbit coupling. The plasma frequency is Drude's, unscreened. All electrons are taken to have one mean free path λ, which isn't calculated. Correlations that make electrons heavier are left out."], "caution": "Some of these results are doubtful; see the notes after them.", "structure": {"cell": {"a": 6.964, "c": 3.374}, "sites": [["Sc", "3f", 0.3972, 0, 0], ["Ru", "3g", 0.7533, 0, 0.5], ["Ge", "2d", "1/3", "2/3", 0.5], ["Si", "1a", 0, 0, 0]], "relaxed_in": "r²SCAN", "starting_structure": "a calculated one from the Open Quantum Materials Database"}, "values": {"plasma_frequency_eV": 2.69, "rms_fermi_velocity_1e5_m_per_s": 4.19, "resistivity_times_mean_free_path_1e-16_ohm_m2": 31.5, "lowest_plasma_frequency_eV": 0.7, "highest_plasma_frequency_eV": 4.55, "resistivity_times_mean_free_path_along_best_axis_1e-16_ohm_m2": 11.1, "resistivity_times_mean_free_path_along_worst_axis_1e-16_ohm_m2": 375}, "ground_state": {"method": "r²SCAN", "program": "dft", "energy_above_hull_meV_per_atom": 0, "magnetic_order": "none"}, "notes_on_the_results": {"notes": ["The plasma frequency is 0.70 eV in the ab plane and 4.55 along c, with a root mean square of 2.69. On their own k-mesh, these sums have 0.25 states per eV and atom at the Fermi level.", "The resistivity times λ is 375 × 10⁻¹⁶ Ω m² in the ab plane and 11.1 along c, with a harmonic mean of 31.5.", "Its free electrons move almost only along one direction. Such a metal often opens a gap by a Peierls distortion, which needs a larger cell or less symmetry than the relaxation allows."]}, "run_times": {"this_property": ["r²SCAN single point with band energies, 2 runs (9 atoms, 432 k-points): 24 s (bands at 64 k-points) and 33 s (bands at 140 k-points) on 4 vCPUs (AMD EPYC).", "r²SCAN single point with band energies, 3 runs (9 atoms, 432 k-points): from 15 s (bands at 320 k-points) to 23 s (bands at 294 k-points) on 16 vCPUs (AMD EPYC), summing to 56 s.", "BoltzTraP2, band interpolation and Boltzmann transport, 3 runs (9 atoms, 6 bands): from 5 s (64 irreducible k-points) to 7 s (294 irreducible k-points) on 4 vCPUs (AMD EPYC), summing to 17 s.", "Together these used 20 vCPU-minutes."]}}